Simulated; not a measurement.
{"formula": "Sn3GeSe4", "space_group": "Pm", "property": "refractive index and optical absorption", "method": {"name": "r²SCAN+rVV10 by independent particles, moved to HSE06's gap, without excitons, local fields, phonons or spin–orbit coupling", "program": "dft", "known_error": "In our tests on 54 crystals with direct gaps over 1.2 eV, it missed the refractive index measured below the gap by 3% on average, while Abbe numbers were about a quarter too high, and absorption near the edge was often only half the measured."}, "notes": ["Local fields would lower the index and the absorption most for light polarised perpendicular to its layers. In our tests on four layered semiconductors, that index less the one within the layers was 0.2 to 0.6 too high, so a large birefringence may be half the real one, and a small one many times too small or of the wrong sign.", "Coordinates of k are in the reciprocal axes of the conventional cell."], "caution": "Some of these results are doubtful; see the notes after them.", "values": {"refractive_index_at_long_wavelengths": 3.77, "electronic_permittivity": 14.2, "refractive_index_at_589_nm": 5.19, "refractive_index_at_589_nm_by_polarisation": {"at 11° from a": 4.72, "along b": 5.29, "at 11° from c": 5.53}, "birefringence_at_long_wavelengths": 0.197, "birefringence_at_589_nm": 0.814, "abbe_number": null, "onset_of_direct_absorption_at_1_per_μm_eV": 1.46, "onset_above_band_gap_eV": 0.51, "onset_of_direct_absorption_at_10_per_μm_eV": 1.92, "direct_absorption_at_589_nm_per_μm": 24, "efficiency_of_an_ideal_solar_cell_0.5_μm_thick_by_direct_absorption_percent": 18.2}, "structure": {"cell": {"a": 4.579, "b": 4.039, "c": 11.367, "beta": 90.19}, "sites": [["Sn", "1a", 0, 0, 0], ["Sn", "1a", 0.2706, 0, 0.4906], ["Sn", "1b", 0.4959, 0.5, 0.7297], ["Ge", "1b", 0.7556, 0.5, 0.2351], ["Se", "1a", 0.3972, 0, 0.2528], ["Se", "1a", 0.8991, 0, 0.7574], ["Se", "1b", 0.4025, 0.5, 0.9668], ["Se", "1b", 0.8691, 0.5, 0.4547]], "relaxed_in": "r²SCAN+rVV10", "starting_structure": "a calculated one from the Open Quantum Materials Database"}, "ground_state": {"method": "r²SCAN+rVV10", "program": "dft", "energy_above_hull_meV_per_atom": 14, "magnetic_order": "none"}, "notes_on_the_results": {"notes": ["Every transition is moved up by 0.25 eV, which makes the least direct gap 1.43 eV, as in HSE06. The band gap in HSE06 is 0.95 eV, and without phonons nothing is absorbed between the two.", "The transition across r²SCAN+rVV10's least direct gap, at a point near k = (0.42, 0, −0.37), is weak: its Kane energy 2|p|²/m is 0.74 eV, as a mean over polarisations. The first transition at that point whose mean Kane energy is 1 eV or more lies 0.38 eV higher.", "Some polarisation reaches 1 per μm at 1.44 eV, and at 1.53 eV all of them do, a spread of 0.09 eV. The first polarisation lies at 28° from a and the last along b, 90° apart.", "Up to 8 eV, the mean ε₂, smoothed, has peaks of 19 at 2.8 eV and 20 at 4.0 eV.", "Light of 589 nm lies above the direct gap, so the index there is the real part of a complex one, which we haven't tested and which can change fast with the wavelength. The mean index doesn't rise from 656 nm to 486, where it is 4.90 and 4.56, so it has no Abbe number.", "Sunlight (AM1.5G) offers 51.0 mA/cm² above the band gap of 0.95 eV, of which a film 500 nm thick on a mirror, with no reflection at its front, absorbs 30.5 by direct transitions. With only the radiative loss of a perfect absorber with that gap, a film's efficiency would be 18.2%. With so indirect a gap a real film also absorbs with a phonon's help, as silicon does, and could be far more efficient.", "Spin–orbit coupling, which is left out, narrows the least direct gap by 0.06 eV, and may move the onsets by as much.", "The onsets share the error of HSE06's gap. In our tests on 27 semiconductors to which it gave under 1 eV, HSE06 missed the measured gap by 0.2 eV on average.", "The remaining notes are on the crystal's structure and ground state.", "At its size, the gap in r²SCAN+rVV10 is typically 20 to 40% too narrow, by our tests, and can be under half the real one."]}, "run_times": {"this_property": ["HSE06 single point with band energies (8 atoms, 72 k-points, bands at 8 k-points): 57 s on 16 vCPUs (AMD EPYC).", "r²SCAN+rVV10 single point with independent-particle optics, 2 runs (8 atoms, 144 k-points): 55 s (1 k-point for the optics, 13 empty bands) and 15 min (39 empty bands) on 4 vCPUs (AMD EPYC).", "Together these used 78 vCPU-minutes."]}}